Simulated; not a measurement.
{"formula": "NbV2B4", "space_group": "Immm", "property": "relaxed structure and formation energy", "method": {"name": "r²SCAN", "program": "dft", "known_error": "On alloys and other crystals with few anions or none in our tests, it missed measured formation enthalpies by 0.05 eV per atom and volumes by 1.5% on average. Its competing phases and elements may have used one too. Put on one zero, their energies agreed within 0.13 meV per atom in nine of ten, but about one magnetic run in fifty ended in another state."}, "notes": ["A learned potential took the relaxation's first steps, and DFT finished it. No distortion of lower symmetry was looked for, except any that an order of spins or orbitals brings, so the crystal may be unstable against one.", "The hull is built from a list of measured and predicted phases of these elements, in the same method. Most of those were relaxed by a learned potential and then loosely by DFT, which in a few left the potential's cell as it was.", "In our tests the cohesive energies of 22 transition metals missed by 0.4 eV per atom on average, and a compound carries its elements' errors in proportion.", "The states at the Fermi level are averaged over about 0.1 eV.", "A label such as B1 counts that element's sites, in the structure's order.", "The formation energy is relative to bcc Nb, bcc V and α-rhombohedral B.", "Our list of phases has no other structure of this formula, so none was compared."], "values": {"formation_energy_eV_per_atom": -0.854, "energy_above_hull_meV_per_atom": 13, "cohesive_energy_eV_per_atom": 6.64, "band_gap_eV": 0.0, "states_at_fermi_level_per_eV_per_atom": 0.37, "unenhanced_sommerfeld_coefficient_mJ_per_K2_per_mol_of_atoms": 0.86, "density_g_per_cm3": 6.19, "volume_Å3_per_atom": 9.13, "magnetic_order": "none", "dimensions_of_bonding": 3, "is_polar": false, "nearest_neighbours_Å": {"B–B": 1.79, "V–B": 2.24, "Nb–B": 2.38}, "neighbours": {"Nb": "12 B (8 at 2.38 and 4 at 2.45 Å), 4 V at 2.94 Å and 4 Nb (2 at 3.03 and 2 at 3.15 Å)", "V": "7 B (2 at 2.24, 4 at 2.28 and 1 at 2.29 Å), 8 V (4 at 2.74, 2 at 3.03 and 2 at 3.15 Å) and 2 Nb at 2.94 Å", "B1": "3 B (2 at 1.79 and 1 at 1.86 Å), 2 V at 2.24 Å and 4 Nb at 2.38 Å", "B2": "2 B at 1.79 Å (116° apart), 5 V (4 at 2.28 and 1 at 2.29 Å) and 2 Nb at 2.45 Å"}, "lowest_mixture_of_other_formulas": [{"formula": "V3B4", "space_group": "P-4m2", "share_of_atoms": 0.667, "formation_energy_eV_per_atom": -0.882, "structure_is_from": "our own calculations"}, {"formula": "Nb3B4", "space_group": "Immm", "share_of_atoms": 0.333, "formation_energy_eV_per_atom": -0.837, "structure_is_from": "the Materials Project"}], "energy_above_that_mixture_meV_per_atom": 13}, "structure": {"cell": {"a": 3.033, "b": 3.148, "c": 13.382}, "sites": [["Nb", "2a", 0, 0, 0], ["V", "4j", 0.5, 0, 0.1883], ["B", "4i", 0, 0, 0.4304], ["B", "4j", 0.5, 0, 0.3592]], "relaxed_in": "r²SCAN", "before_relaxation": {"source": "a calculated one from the Alexandria database", "space_group": "Immm", "cell": {"a": 3.042, "b": 3.165, "c": 13.456}, "sites": [["Nb", "2a", 0, 0, 0], ["V", "4j", 0.5, 0, 0.1884], ["B", "4i", 0, 0, 0.4303], ["B", "4j", 0.5, 0, 0.3595]]}}, "notes_on_the_results": {"notes": ["The relaxed crystal is itself among the listed phases, one from Alexandria.", "No lower state came from starting with parallel or opposed spins."]}, "run_times": {"relaxation_and_ground_state": ["The learned potential PET-OMat, first guess at the structure, which DFT may not use (7 atoms): 7 s on 4 vCPUs (Intel Xeon).", "r²SCAN single point, 9 runs: from 7 s (7 atoms, 512 k-points, light settings) to 24 s (7 atoms, 512 k-points, spin-polarised, light settings) on 4 vCPUs (AMD EPYC), summing to 2.0 min.", "r²SCAN single point, 3 runs (14 atoms, spin-polarised, light settings): from 10 s (288 k-points) to 11 s (256 k-points) on 16 vCPUs (AMD EPYC), summing to 31 s.", "r²SCAN relaxation (7 atoms, 576 k-points, 6 steps): 15 s on 4 vCPUs (AMD EPYC).", "r²SCAN relaxation (7 atoms, 1,600 k-points, 4 steps): 11 s on 16 vCPUs (AMD EPYC).", "r²SCAN single point with band energies (7 atoms, 675 k-points, bands at 535 k-points): 8 s on 16 vCPUs (AMD EPYC).", "Together these used 23 vCPU-minutes."]}}